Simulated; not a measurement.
{"formula": "NbMnAl2", "space_group": "P4/mmm", "property": "electric field gradients and quadrupole couplings", "method": {"name": "r²SCAN", "program": "dft", "known_error": "In our tests on 74 crystals, none a known magnet or with a U, 83 quadrupole couplings lay typically 10% from the measured ones, but small ones can be far off, and in four salts with nearly degenerate d orbitals Fe's Mössbauer splittings were mostly 1.6 to 3 times too large."}, "notes": ["The gradients are for atoms at rest. Vzz is the tensor's principal value of largest size. A coupling is the size of eQVzz/h, for the isotope's tabulated quadrupole moment Q (Stone, IAEA, INDC(NDS)-0833, 2021).", "The gradients are those of the magnetic state, whose order, uneven filling of the orbitals or slight distortion can give a site a gradient or an asymmetry that the structure's symmetry forbids. Where it makes a site's atoms differ, the largest is given. An NQR line leaves out the hyperfine field of that order, which would split it.", "The remaining notes are on the crystal's structure and ground state.", "r²SCAN can give a metal moments that are too large, or that the real one lacks, and can choose the wrong order."], "caution": "Some of these results are doubtful; see the notes after them.", "structure": {"cell": {"a": 2.782, "c": 7.911}, "sites": [["Nb", "1a", 0, 0, 0], ["Mn", "1b", 0, 0, 0.5], ["Al", "2h", 0.5, 0.5, 0.2695]], "relaxed_in": "r²SCAN", "starting_structure": "a calculated one from the Alexandria database"}, "values": {"sites": {"Nb": {"Vzz_1e21_V_per_m2": 3.17, "asymmetry": 0.0, "isotope": "93Nb", "quadrupole_coupling_size_MHz": 24.5, "highest_NQR_line_MHz": 4.09}, "Mn": {"Vzz_1e21_V_per_m2": 4.71, "asymmetry": 0.0, "isotope": "55Mn", "quadrupole_coupling_size_MHz": 37.6, "highest_NQR_line_MHz": 11.3}, "Al": {"Vzz_1e21_V_per_m2": -1.92, "asymmetry": 0.0, "Vzz_axis": "along c", "isotope": "27Al", "quadrupole_coupling_size_MHz": 6.81, "highest_NQR_line_MHz": 2.04}}}, "ground_state": {"method": "r²SCAN", "program": "dft", "energy_above_hull_meV_per_atom": 32, "magnetic_order": "ferromagnetic"}, "notes_on_the_results": {"notes": ["By Löwdin's projections, Al's p orbital along the axis of Vzz holds 0.93 electrons, and the two across it 0.75 each on average. These counts move charge from anions to cations, so they compare only between sites with like neighbours, and to about 0.03 electron. In our tests an imbalance of under 0.2 electron followed the gradient poorly.", "At Nb and Mn, a coarser mesh of k-points may change the gradient by up to a quarter, or by 0.04 × 10²¹ V/m² where it is small."]}, "run_times": {"this_property": ["r²SCAN single point with electric field gradients, 2 runs (4 atoms, spin-polarised): 16 s (6,174 k-points) and 76 s (15,680 k-points) on 16 vCPUs.", "r²SCAN single point (4 atoms, 3,468 k-points, spin-polarised): 40 s on 4 vCPUs (AMD EPYC).", "Together these used 27 vCPU-minutes."]}}